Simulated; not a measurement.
{"formula": "CsNa2CuBr4", "space_group": "Cmcm", "property": "spin–orbit splittings at the band edges", "method": {"name": "r²SCAN with spin–orbit coupling", "program": "dft", "known_error": "In our tests on 11 semiconductors with no atom heavier than tellurium, r²SCAN's split-off energies were typically 5% under the measured ones (in Carrier and Wei, arXiv:cond-mat/0403409), while its gaps are usually too narrow, and its spin splittings have had only one test against measurement (Sakano et al., arXiv:1205.3005)."}, "notes": ["The bands, and so the gap, were made self-consistent with spin–orbit coupling, with no atom moved.", "The crystal has an inversion, which with time reversal keeps every level twofold, so no band's spins are split.", "Coordinates of k are in the reciprocal axes of the conventional cell.", "The remaining notes are on the crystal's structure and ground state.", "r²SCAN binds monovalent Cu in halides too weakly against divalent Cu and the metal, by 0.3 to 0.5 eV for each Cu atom in our tests against measurement. So it makes the real CuCl, CuBr and CuI unstable, and halides with less Cu too stable.", "r²SCAN+rVV10 puts Cu's and Ag's filled d levels too high, so such a compound's gap is typically 1 to 2 eV too narrow, and can close."], "structure": {"cell": {"a": 4.242, "b": 14.854, "c": 14.719}, "sites": [["Cs", "4c", 0, 0.1076, 0.25], ["Na", "8f", 0, 0.372, 0.0515], ["Cu", "4c", 0, 0.8301, 0.25], ["Br", "4a", 0, 0, 0], ["Br", "4c", 0, 0.4176, 0.25], ["Br", "8f", 0, 0.2568, 0.6106]], "relaxed_in": "r²SCAN+rVV10", "starting_structure": "a calculated one from the Alexandria database"}, "values": {"r²SCAN_gap_without_the_coupling_eV": 2.76, "r²SCAN_gap_with_the_coupling_eV": 2.74, "valence_top_at": "near k = (0, 0.58, 0)", "conduction_bottom_at": "Γ", "valence_spin_splitting_meV": 0, "valence_spin_splitting_coefficient_α_eV_Å": 0, "conduction_spin_splitting_meV": 0, "conduction_spin_splitting_coefficient_α_eV_Å": 0}, "ground_state": {"method": "r²SCAN+rVV10", "program": "dft", "energy_above_hull_meV_per_atom": 24, "magnetic_order": "none"}, "notes_on_the_results": {"notes": ["Without the coupling, neither edge is a threefold level that lies clear of the other bands, so no split-off energy is given."]}, "run_times": {"this_property": ["r²SCAN single point, 2 runs (16 atoms): 13 s (24 k-points) and 24 s (80 k-points) on 4 vCPUs (Intel Xeon).", "r²SCAN single point with band energies (16 atoms, 24 k-points, bands at 60 k-points): 21 s on 16 vCPUs (Intel Xeon).", "r²SCAN single point with band energies (16 atoms, 24 k-points, bands at 5 k-points): 20 s on 4 vCPUs (Intel Xeon).", "r²SCAN+SOC single point with band energies (16 atoms, 24 k-points, with a search for the band edges over many further k-points): 9 s on 16 vCPUs (AMD EPYC).", "Together these used 12 vCPU-minutes."]}}